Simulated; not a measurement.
{"formula": "K2MgPa2Se6", "space_group": "C2/m", "property": "refractive index and optical absorption", "method": {"name": "r²SCAN+rVV10 by independent particles, moved to HSE06's gap, without excitons, local fields, phonons or spin–orbit coupling", "program": "dft", "known_error": "We have no test on magnets, and in our tests on 54 other crystals with direct gaps over 1.2 eV, it missed the refractive index measured below the gap by 3% on average."}, "notes": ["Spin–orbit coupling, which is left out, splits a partly filled f shell, and may change the gap and this spectrum markedly.", "The onsets share the error of HSE06's gap. We have no test on such magnets, and in our tests on four magnetic dioxides of actinides HSE06 missed the measured gap by 0.3 eV on average.", "Coordinates of k are in the reciprocal axes of the conventional cell.", "The remaining notes are on the crystal's structure and ground state.", "Few compounds of Pa have been made, so a missing competing phase is likelier than usual.", "A partly filled 5f shell has several states in r²SCAN, and a calculation can end in one that is up to 0.1 eV per atom above the lowest, with another gap and another ranking of the magnetic orders.", "r²SCAN puts the filled 5f levels of protactinium too high and the empty ones too low, so the real gap may be much wider than r²SCAN's.", "With spin–orbit coupling a gap in r²SCAN+rVV10 is usually too narrow, so it needn't be nearer the real one than the gap without.", "r²SCAN+rVV10 can choose the wrong magnetic order, or give one to a crystal that really has none."], "caution": "Some of these results are doubtful; see the notes after them.", "values": {"refractive_index_at_long_wavelengths": 2.18, "electronic_permittivity": 4.77, "refractive_index_at_589_nm": 2.33, "refractive_index_at_589_nm_by_polarisation": {"perpendicular to the ab plane": 2.15, "along b": 2.4, "along a": 2.42}, "birefringence_at_long_wavelengths": 0.177, "birefringence_at_589_nm": 0.27, "abbe_number": null, "onset_of_direct_absorption_at_1_per_μm_eV": 2.21, "onset_above_band_gap_eV": 0.02, "onset_of_direct_absorption_at_10_per_μm_eV": 4.32, "direct_absorption_at_589_nm_per_μm": 0, "efficiency_of_an_ideal_solar_cell_0.5_μm_thick_by_direct_absorption_percent": 13.2}, "structure": {"cell": {"a": 7.161, "b": 12.409, "c": 8.043, "beta": 107.14}, "sites": [["K", "4g", 0, 0.1663, 0], ["Mg", "2c", 0, 0, 0.5], ["Pa", "4h", 0, 0.3337, 0.5], ["Se", "4i", 0.2576, 0, 0.2988], ["Se", "8j", 0.2325, 0.1649, 0.7037]], "relaxed_in": "r²SCAN+rVV10", "starting_structure": "a calculated one from the Alexandria database"}, "ground_state": {"method": "r²SCAN+rVV10", "program": "dft", "energy_above_hull_meV_per_atom": 30, "magnetic_order": "antiferromagnetic"}, "notes_on_the_results": {"notes": ["Every transition is moved up by 1.40 eV, which makes the least direct gap 2.20 eV, as in HSE06. That is also its band gap, to within 0.02 eV.", "The transition across r²SCAN+rVV10's least direct gap, at a point near k = (0.33, 1, −0.33), is forbidden or nearly so: its Kane energy 2|p|²/m is under 0.01 eV. The first transition at that point whose mean Kane energy is 1 eV or more lies 2.84 eV higher.", "Some polarisation reaches 1 per μm at 2.20 eV, and at 2.60 eV all of them do, a spread of 0.39 eV. The first polarisation lies at 6° from a and the last at 9° from c, 70° apart. In between, the strongest absorption falls back to 0.05 per μm, at 2.52 eV.", "Up to 9 eV, the mean ε₂, smoothed by 0.1 eV, has peaks of 0.44 at 2.3 eV, 0.54 at 2.9 eV, 7.2 at 5.1 eV and 6.8 at 5.6 eV.", "The mean index rises by 0.0649 from 656 to 486 nm, for an Abbe number of 20.5, which doesn't count, since the crystal absorbs at or near those wavelengths.", "Sunlight (AM1.5G) offers 10.8 mA/cm² above the band gap of 2.19 eV, of which a film 500 nm thick on a mirror, with no reflection at its front, absorbs 7.6. With only the radiative loss of a perfect absorber with that gap, a film's efficiency would be 13.2%. That is as uncertain as the absorption near the edge.", "The shift exceeds the gap that it corrects, so the strength of the absorption near the edge is uncertain. Where that absorption is strong, the index is uncertain too, even at long wavelengths. In a magnet one shift for all transitions is crude, and those within an ion's own shell, which colour many such crystals, are missing. With Pa, spin–orbit coupling could lower the edge by anything from almost nothing to about 1.2 eV, and no value from this spectrum is corrected for that. If p, d or f levels of Pa form a band edge, spin–orbit coupling mixes them, which can brighten a weak or forbidden transition, though not one that parity forbids, and can shrink the spread between polarisations. r²SCAN+rVV10 misplaces the f levels of Pa, so the transitions from or to them are unreliable.", "The remaining notes are on the crystal's structure and ground state.", "The ground state's moments on protactinium are the spins alone, without the orbital moments that spin–orbit coupling brings. The real moments on protactinium, and their order, may be quite different, or they may vanish."]}, "run_times": {"this_property": ["HSE06 single point with band energies, 2 runs (11 atoms, 3×3×3 k-mesh, bands at 6 k-points, spin-polarised): 3.0 to 9.3 min each on 16 vCPUs.", "PBEsol+U single point, 2 runs (11 atoms, 8 k-points, spin-polarised): 30 s to 2.8 min each on 4 vCPUs (Intel Xeon).", "PBEsol+U search for the lowest filling of the orbitals (11 atoms, 8 k-points, spin-polarised, light settings): 4.3 min on 4 vCPUs (Intel Xeon).", "r²SCAN+rVV10 single point with independent-particle optics, 2 runs (11 atoms, 108 k-points, spin-polarised): 2.8 min (1 k-point for the optics, 43 empty bands) and 6.8 min (84 empty bands, k·p interpolation between the k-points) on 16 vCPUs.", "Together these used 6.4 vCPU-hours."]}}